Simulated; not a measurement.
{"formula": "MgNiIn3", "space_group": "P2_1/m", "property": "relaxed structure and formation energy", "method": {"name": "r²SCAN", "program": "dft", "known_error": "On alloys and other crystals with few anions or none in our tests, it missed measured formation enthalpies by 0.05 eV per atom and volumes by 1.5% on average. Its competing phases and elements may have used any of our builds. Put on one zero, their energies agreed within 0.13 meV per atom in nine of ten, but about one magnetic run in fifty ended in another state."}, "notes": ["A learned potential took the relaxation's first steps, and DFT finished it. No distortion of lower symmetry was looked for, except any that an order of spins or orbitals brings, so the crystal may be unstable against one.", "The hull is built from a list of measured and predicted phases of these elements, in the same method. Most of those were relaxed by a learned potential and then loosely by DFT, which in a few left the potential's cell as it was.", "In our tests the cohesive energies of 22 transition metals missed by 0.4 eV per atom on average, and a compound carries its elements' errors in proportion.", "The states at the Fermi level are averaged over about 0.1 eV.", "A label such as In1 counts that element's sites, in the structure's order.", "The formation energy is relative to hcp Mg, ferromagnetic fcc Ni and tetragonal In.", "Our list of phases has no other structure of this formula, so none was compared."], "values": {"formation_energy_eV_per_atom": -0.104, "energy_above_hull_meV_per_atom": 69, "cohesive_energy_eV_per_atom": 2.82, "band_gap_eV": 0.0, "states_at_fermi_level_per_eV_per_atom": 0.34, "unenhanced_sommerfeld_coefficient_mJ_per_K2_per_mol_of_atoms": 0.81, "density_g_per_cm3": 6.82, "volume_Å3_per_atom": 20.82, "magnetic_order": "none", "dimensions_of_bonding": 3, "is_polar": false, "nearest_neighbours_Å": {"Ni–In": 2.6, "Mg–Ni": 2.81}, "neighbours": {"Mg": "2 Ni at 2.81 Å and 9 In at 3.07 to 3.42 Å", "Ni": "7 In at 2.60 to 2.82 Å and 2 Mg at 2.81 Å", "In1": "1 Ni at 2.60 Å, 5 In (1 at 2.86, 2 at 3.01 and 2 at 3.21 Å) and 2 Mg at 3.20 Å", "In2": "3 Ni (2 at 2.71 and 1 at 2.72 Å), 6 In at 2.86 to 3.21 Å and 3 Mg (1 at 3.10 and 2 at 3.42 Å)", "In3": "3 Ni (1 at 2.60 and 2 at 2.82 Å), 5 In (2 at 3.01, 1 at 3.13 and 2 at 3.20 Å) and 4 Mg (2 at 3.07, 1 at 3.28 and 1 at 3.42 Å)"}, "lowest_mixture_of_other_formulas": [{"formula": "MgIn", "space_group": "P4/mmm", "share_of_atoms": 0.4, "formation_energy_eV_per_atom": -0.136, "structure_is_from": "the Materials Project"}, {"formula": "Ni3In7", "space_group": "Im-3m", "share_of_atoms": 0.4, "formation_energy_eV_per_atom": -0.183, "structure_is_from": "the Materials Project"}, {"formula": "Ni2In3", "space_group": "P-3m1", "share_of_atoms": 0.2, "formation_energy_eV_per_atom": -0.223, "structure_is_from": "the Materials Project"}], "energy_above_that_mixture_meV_per_atom": 69}, "structure": {"cell": {"a": 6.522, "b": 4.182, "c": 7.869, "beta": 104}, "sites": [["Mg", "2e", 0.2253, 0.25, 0.1799], ["Ni", "2e", 0.4785, 0.25, 0.7525], ["In", "2e", 0.0678, 0.25, 0.6811], ["In", "2e", 0.6446, 0.25, 0.4669], ["In", "2e", 0.6846, 0.25, 0.0791]], "relaxed_in": "r²SCAN", "before_relaxation": {"source": "a calculated one from the Alexandria database", "space_group": "P2_1/m", "cell": {"a": 6.581, "b": 4.191, "c": 8.082, "beta": 104.21}, "sites": [["Mg", "2e", 0.2234, 0.25, 0.1817], ["Ni", "2e", 0.4825, 0.25, 0.7526], ["In", "2e", 0.0679, 0.25, 0.6788], ["In", "2e", 0.643, 0.25, 0.4651], ["In", "2e", 0.6845, 0.25, 0.0772]]}}, "notes_on_the_results": {"notes": ["No lower state came from starting with parallel or opposed spins."]}, "run_times": {"relaxation_and_ground_state": ["The learned potential PET-OMat, first guess at the structure, which DFT may not use (10 atoms): 8 s on 4 vCPUs (AMD EPYC).", "r²SCAN single point, 4 runs (10 atoms): from 12 s (168 k-points, light settings) to 15 s (48 k-points, spin-polarised) on 4 vCPUs (AMD EPYC), summing to 53 s.", "r²SCAN single point, 9 runs: from 7 s to 16 s (both of those: 20 atoms, 84 k-points, spin-polarised, light settings) on 16 vCPUs (AMD EPYC), summing to 1.7 min.", "r²SCAN relaxation (10 atoms, 180 k-points, 7 steps): 14 s on 16 vCPUs (AMD EPYC).", "r²SCAN single point with band energies (10 atoms, 210 k-points, bands at 321 k-points): 13 s on 16 vCPUs (AMD EPYC).", "Together these used 39 vCPU-minutes."]}}